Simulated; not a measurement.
{"formula": "CaAgAu2Ga2", "space_group": "P-3m1", "property": "surface energy and work function", "of": {"face": "(1 0 -1 0)", "terminations": ["AuGa, with AuGa at 1.29 Å beneath it as cut", "CaAg, with AuGa at 1.29 Å beneath it as cut"]}, "method": {"name": "r²SCAN on a slab", "program": "dft", "known_error": "In our r²SCAN tests, work functions were 0.2 eV too low on average and up to 0.7 (37 faces of 16 crystals), and five elements' mean surface energies within 21% of measurement; compounds' are untested."}, "notes": ["The surface stress is rough: in our test on one face of a metal, it went from 0.8 to 1.9 N/m with the mesh and the thickness.", "The slab's two sides differ, so its energy and stress are their means, and any pair of numbers is in the order of the terminations.", "The slab is bare and stoichiometric. A learned potential (PET-OMat) chose its cut and starting positions, from which r²SCAN relaxed it, with its middle held. A reconstruction may have been missed, and no other thickness was tried.", "The values leave out spin–orbit coupling."], "structure": {"cell": {"a": 4.463, "c": 6.825}, "sites": [["Ca", "1a", 0, 0, 0], ["Ag", "1b", 0, 0, 0.5], ["Au", "2d", "1/3", "2/3", 0.2865], ["Ga", "2d", "1/3", "2/3", 0.7053]], "relaxed_in": "r²SCAN", "starting_structure": "a calculated one from the Alexandria database", "slab": {"atoms": 24, "thickness_A": 15.5, "surface_cell": {"a": 4.46, "b": 6.82, "gamma": 90.0}}}, "values": {"mean_surface_energy_J_per_m2": 1.11, "work_function_eV": [4.47, 3.1], "mean_tensile_surface_stress_averaged_over_directions_N_per_m": 0.7, "outer_atoms_move_out_from_slab_middle_A": [{"Au": -0.11, "Ga": 0.01}, {"Ca": -0.29, "Ag": -0.17}]}, "ground_state": {"method": "r²SCAN", "program": "dft", "energy_above_hull_meV_per_atom": 18, "magnetic_order": "none"}, "notes_on_the_results": {"notes": ["The cut breaks 9.8 Ag–Au (2.96 Å), 9.8 Ag–Ga (2.93 Å), 9.8 Ca–Au (3.23 Å), 9.8 Ca–Ga (3.27 Å) and 6.6 Au–Ga (2.58 Å) bonds per nm², for the two new faces together.", "Another cut of this face gives 1.1 J/m²."]}, "run_times": {"this_property": ["The learned potential PET-OMat, first guess at the structure, which DFT may not use (6 atoms): 7 s on 4 vCPUs (Intel Xeon).", "The learned potential PET-OMat, screening and relaxations of candidate slabs, 3 runs (at most 112 atoms): from 26 s (1 face) to 4.5 min (12 faces) on 16 vCPUs (AMD EPYC), summing to 5.9 min.", "r²SCAN relaxation in a fixed cell, 5 runs (cell with vacuum): from 11 s (12 atoms, 81 k-points, 5 steps) to 3.5 min (48 atoms, 30 k-points, 5 steps) on 16 vCPUs, summing to 7.3 min.", "r²SCAN single point, 6 runs: from 21 s (12 atoms, 910 k-points) to 2.0 min (24 atoms, 104 k-points, cell with vacuum) on 16 vCPUs, summing to 6.9 min.", "r²SCAN single point, 4 runs: from 27 s (6 atoms, 1,690 k-points) to 1.7 min (6 atoms, 1,768 k-points) on 4 vCPUs (Intel Xeon), summing to 4.0 min.", "Together these used 5.6 vCPU-hours.", "These runs were for 5 cuts of its faces together."]}}